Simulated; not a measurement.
{"formula": "TaNi12Ga3", "space_group": "P4/mmm", "property": "orbital make-up of the electronic states", "method": {"name": "r²SCAN, with Löwdin's projections of the states", "program": "our DFT code", "known_error": "In our tests on 61 crystals, our DFT code and VASP agreed within 0.05 eV on a centre and 1 point on a share nine times in ten, but another choice of orbitals often changes a share by 10 to 60% of itself, and typically moves a centre by 0.1 eV, or by 0.3 for an early metal's d and 0.7 for a metal's p."}, "notes": ["Our DFT code projects the states on free atoms' orbitals, made orthogonal by Löwdin's method, and our own script averages over energy, so counts and shares are approximate.", "A shell's centre is the mean energy of the middle 80% of its filled states, over all its element's atoms, and its marks are the means around their 10% and 90% points. Its count includes its share of the bonds, so a formally empty shell has one too.", "Energies are from the Fermi level, and states are counted down to −12 eV, or −17 for Ta 5d, Ga 4s and Ga 4p. A shell may have gaps between its marks, so its centre is a mean and needn't be a level. Weight in a distant band can pull a mark far out, and the centre too.", "Densities of states are of both spins, and are converged to about 5%, except beside narrow peaks and in dips. Those at the Fermi level are averaged over about 0.1 eV, so beside a steep edge they take in its tail.", "The rest of the states lies in shells that aren't named, such as most elements' outer s, or in no orbital, as between the atoms. Most metals' empty p shells aren't projected on, so their neighbours' counts and shares take in part of that weight.", "These states are calculated without spin–orbit coupling, which would split Ta 5d."], "caution": "The crystal's structure or ground state is in some doubt; see the notes after the results.", "structure": {"cell": {"a": 3.574, "c": 14.145}, "sites": [["Ta", "1a", 0, 0, 0], ["Ni", "1c", 0.5, 0.5, 0], ["Ni", "1d", 0.5, 0.5, 0.5], ["Ni", "2h", 0.5, 0.5, 0.2528], ["Ni", "4i", 0, 0.5, 0.1284], ["Ni", "4i", 0, 0.5, 0.3768], ["Ga", "1b", 0, 0, 0.5], ["Ga", "2g", 0, 0, 0.255]], "relaxed_in": "r²SCAN", "starting_structure": "a calculated one from the Alexandria database"}, "values": {"filled_shells": {"Ta 5d": {"electrons_per_atom": 4.1, "centre_eV": -3.65, "lower_mark_eV": -5.4, "upper_mark_eV": -1.4}, "Ni 3d": {"electrons_per_atom": 8.8, "centre_eV": -2.02, "lower_mark_eV": -3.8, "upper_mark_eV": -0.7}, "Ga 4s": {"electrons_per_atom": 1.3, "centre_eV": -7.42, "lower_mark_eV": -9.8, "upper_mark_eV": -2.2}, "Ga 4p": {"electrons_per_atom": 2.5, "centre_eV": -4.32, "lower_mark_eV": -7.4, "upper_mark_eV": -1.8}}, "states_at_the_fermi_level_per_eV_per_atom": 0.5, "mean_states_per_eV_per_atom_in_ranges_from_the_fermi_level": {"−1.5 to 0 eV": 1.81, "−0.3 to 0 eV": 0.6, "0 to 0.3 eV": 0.4, "0 to 1.5 eV": 0.5}, "shares_at_the_fermi_level_percent": {"Ni 3d": 86, "Ga 4p": 4, "Ga 4s": 2, "Ta 5d": 2, "the rest": 6}, "states_at_the_fermi_level_per_eV_per_atom_of_its_element": {"Ta 5d": 0.17, "Ni 3d": 0.58, "Ga 4s": 0.059, "Ga 4p": 0.1}}, "ground_state": {"method": "r²SCAN", "program": "our DFT code", "energy_above_hull_meV_per_atom": 1, "magnetic_order": "ferromagnetic", "kind_of_order_is_decided_in_this_method": false}, "notes_on_the_results": {"notes": ["Within 1.5 eV of the Fermi level the density of states, per eV and atom and averaged over about 0.1 eV, is highest (2.71) at −1.20 eV. Within 1.5 eV of the Fermi level it is lowest (0.25) at +0.50 eV.", "The remaining notes are on the crystal's structure and ground state.", "The magnetic order is undecided, since the lowest states are too close to rank with confidence. DFT often gives a metal weak moments that the real one lacks, so this one's may not be real."]}, "run_times": {"this_property": ["Our DFT code, r²SCAN single point with density of states (16 atoms, 300 k-points, 1,620-point k-mesh for the density of states, spin-polarised): 62 s on 16 vCPUs (AMD EPYC)."]}}